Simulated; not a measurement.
{"formula": "Fe3Pt", "space_group": "Pmmm", "property": "orbital make-up of the electronic states", "method": {"name": "r²SCAN, with Löwdin's projections of the states", "program": "our DFT code", "known_error": "In our tests on 61 crystals, our DFT code and VASP agreed within 0.05 eV on a centre and 1 point on a share nine times in ten, but another choice of orbitals often changes a share by 10 to 60% of itself, and typically moves a centre by 0.1 eV, or by 0.3 for an early metal's d and 0.7 for a metal's p."}, "notes": ["Our DFT code projects the states on free atoms' orbitals, made orthogonal by Löwdin's method, and our own script averages over energy, so counts and shares are approximate.", "A shell's centre is the mean energy of the middle 80% of its filled states, over all its element's atoms, and its marks are the means around their 10% and 90% points. Its count includes its share of the bonds, so a formally empty shell has one too.", "Energies are from the Fermi level, and states are counted down to −12 eV. A shell may have gaps between its marks, so its centre is a mean and needn't be a level. Weight in a distant band can pull a mark far out, and the centre too.", "Densities of states are of both spins, and are converged to about 5%, except beside narrow peaks and in dips. Those at the Fermi level are averaged over about 0.1 eV, so beside a steep edge they take in its tail.", "The rest of the states lies in shells that aren't named, such as most elements' outer s, or in no orbital, as between the atoms. Most metals' empty p shells aren't projected on, so their neighbours' counts and shares take in part of that weight.", "These states are calculated without spin–orbit coupling, which would split Pt 5d.", "The remaining notes are on the crystal's structure and ground state.", "r²SCAN puts the magnetic metals Cr, Fe and Co too low in energy beside many of their compounds, so one that has been made can seem unstable, most of all where that element is among its competing phases.", "r²SCAN can give a metal moments that are too large, or that the real one lacks, and can choose the wrong order."], "caution": "The crystal's structure or ground state is in some doubt; see the notes after the results.", "values": {"filled_shells": {"Fe 3d": {"electrons_per_atom": 6.7, "centre_eV": -3.03, "lower_mark_eV": -5.2, "upper_mark_eV": -1.1}, "Pt 5d": {"electrons_per_atom": 9.0, "centre_eV": -4.12, "lower_mark_eV": -6.2, "upper_mark_eV": -1.7}}, "states_at_the_fermi_level_per_eV_per_atom": 0.54, "mean_states_per_eV_per_atom_in_ranges_from_the_fermi_level": {"−1.5 to 0 eV": 0.79, "−0.3 to 0 eV": 0.5, "0 to 0.3 eV": 0.57, "0 to 1.5 eV": 0.82}, "shares_at_the_fermi_level_percent": {"Fe 3d": 69, "Pt 5d": 11, "the rest": 19}, "states_at_the_fermi_level_per_eV_per_atom_of_its_element": {"Fe 3d": 0.5, "Pt 5d": 0.25}}, "structure": {"cell": {"a": 2.804, "b": 3.16, "c": 5.853}, "sites": [["Fe", "1a", 0, 0, 0], ["Fe", "2t", 0.5, 0.5, 0.2338], ["Pt", "1c", 0, 0, 0.5]], "relaxed_in": "r²SCAN", "starting_structure": "a calculated one from the Alexandria database"}, "ground_state": {"method": "r²SCAN", "program": "our DFT code", "energy_above_hull_meV_per_atom": 31, "magnetic_order": "ferromagnetic"}, "notes_on_the_results": {"notes": ["Within 1.5 eV of the Fermi level the density of states, per eV and atom and averaged over about 0.1 eV, is highest (1.54) at −1.40 eV. Within 1.5 eV of the Fermi level it is lowest (0.47) at −0.25 eV.", "The remaining notes are on the crystal's structure and ground state.", "The crystal's relaxation moved far from the starting structure.", "The crystal's relaxation began in space group P2/m with 4 atoms in the primitive cell, and ended within 0.03 Å of the higher symmetry of space group Pmmm.", "The crystal lies 31 meV per atom above another structure of this formula, one from Alexandria in space group Pm-3n."]}, "run_times": {"this_property": ["Our DFT code, r²SCAN single point with density of states (4 atoms, 858 k-points, 5,313-point k-mesh for the density of states, spin-polarised): 46 s on 16 vCPUs (Intel Xeon)."]}}